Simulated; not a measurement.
{"what": "The passage of one W atom through monolayer 1H-MoS₂ with no defect, at 6% biaxial tension.", "series": ["Metals through monolayer 1H-MoS₂ with no defect, at 6% biaxial tension (the metal changes)", "W through monolayer 1H-MoS₂ with no defect, under biaxial tension (the strain changes)"], "method": "Plane-wave PAW DFT in our DFT code, with a smooth cutoff about 450 eV, Gaussian smearing of 0.01 eV, a dipole correction and a search for lower electronic states at each minimum and top. Structures, and every value that names no other method, are from r²SCAN+rVV10 on Γ alone, at its own lattice constant. The values of HSE06+rVV10, rev-vdW-DF2, RPBE are single points at those structures, and not their own minima or saddles. HSE06's rVV10 has our DFT code's own fitted damping. RPBE has no dispersion. Each value under energies includes the change that r²SCAN+rVV10 gave on a Γ-centred 3×3 k-mesh. The periodic cell is neutral, with one guest, and the sheet free-standing, with no substrate, metal film or field. Energies are static, with no zero-point or thermal terms, and with collinear spin and no spin–orbit coupling.", "search": "The learned potential PET-MAD-S 1.6 proposed the structures: it dropped the atom on up to ten spots of each face (or of one, where they're alike) and put it at 16 random places in the sheet, all within 2.5 Å of the cell's middle, and relaxed 12 ways through, of which 1 had its minima relaxed in DFT. The minima and tops given here were then relaxed in r²SCAN+rVV10, with every atom free and the cell fixed, the tops by a climbing elastic band. The atom was also dropped on any of the usual sites that those lacked in r²SCAN+rVV10 itself. The path is the lowest over all those hops, which may be joined through copies by symmetry. Hops that looked far lower than the highest weren't climbed. No path was tried on which the atom stays behind in place of one of the sheet's, so a lower route may exist.", "lab_check": "The barriers are unchecked, as we found no measured one for a metal's passage through a known opening. Against related measurements, mostly on supported sheets or bulk crystals, r²SCAN+rVV10 missed two of our marks. Taking a top under the free atom's energy plus 0.3 eV as passable, it gave 4 of 5 reported outcomes (3 of them inferred with DFT's help), but not the only one that was blocked, Au at bilayer silica. For K on graphene it gave a binding 46% (0.46 eV) stronger, and a height just over 7% lower, than those on graphite, against marks of 25% and 7%. It met our marks on 6 bond lengths in graphene's holes (1.2% off on average; 4 are EXAFS fits of N-doped carbon powders) and on adatoms' sites and magnetism (5 of 6 right, but not Co's site).", "known_errors": "The search can miss a lower path or minimum. A second one, with other random starts and twice the effort, moved 5 of 58 random cases' barriers by over 0.1 eV: one down by 0.4 eV (53%), and four up by 8 to 14%. Another learned potential led DFT to a barrier over 0.1 eV lower in 2 of 27 (by 4 to 5%), and to such a deeper minimum in 1 of 28 (by 7% of its binding). Cells about twice as large moved 10 barriers by 0.05 eV on average (1.5% of their mean, but 45% of the smallest), and their binding energies by up to 7%, though the cases that depend most on the k-mesh weren't among them. In 4 cases VASP, on the same structures, differed by up to 0.02 eV in the barrier (at most 8%) and up to 0.13 eV in the binding energy (29% of that one).", "definitions": "A minimum counts if the guest has pulled none of the sheet's atoms from its place, or else only where no other was found. A landing is the lowest such one that an atom dropped from that side relaxed into, which can lie within the sheet, or at which the proposed paths stopped at over 2.1 Å from the middle on that side, if the way from there has the same top. A barrier is the path's top over that landing, so it leaves out the energy to get away again afterwards. The binding energy is the free atom's and the empty sheet's, less that of the deepest minimum that counts, which needn't lie on the path. A height is over the sheet's middle plane, as that lies about the atom. The solid metal is bcc W.", "empty_sheet": {"cell": "Mo27S54", "unstrained_lattice_constant_A": 3.172, "faces_are_alike": true, "widest_straight_channel_radius_to_the_nuclei_A": 1.94, "cell_moment_muB": {"r²SCAN+rVV10": 0.0, "HSE06+rVV10": 0.0, "rev-vdW-DF2": 0.0, "RPBE": 0.0}, "highest_filled_and_lowest_empty_level_from_the_upper_vacuum_eV": {"r²SCAN+rVV10": [-5.82, -5.29], "HSE06+rVV10": [-6.12, -5.25]}}, "free_atom_moment_muB": {"r²SCAN+rVV10": 6.0, "HSE06+rVV10": 6.0, "rev-vdW-DF2": 6.0, "RPBE": 6.0}, "outcome": "In r²SCAN+rVV10 the cell's moment is 0 μB at the upper landing and 2 at the top, so the barrier assumes that the spin changes freely on the way.", "energies": {"barrier_from_above_eV": {"r²SCAN+rVV10": 2.49, "HSE06+rVV10": 2.52, "rev-vdW-DF2": 2.36, "RPBE": 2.41}, "binding_energy_eV": {"r²SCAN+rVV10": 5.73, "HSE06+rVV10": 5.98, "rev-vdW-DF2": 6.07, "RPBE": 4.85}, "top_over_the_free_atom_eV": {"r²SCAN+rVV10": -3.24, "HSE06+rVV10": -3.46, "rev-vdW-DF2": -3.71, "RPBE": -2.44}, "deepest_minimum_over_the_solid_metal_eV": {"r²SCAN+rVV10": 2.63}, "top_over_the_solid_metal_eV": {"r²SCAN+rVV10": 5.12}}, "rates": {"about": "log₁₀ of the passages a second of an atom at the upper landing, by Arrhenius's law with an assumed, and not calculated, attempt frequency of 10¹³ per second. It leaves out getting away on the far side, and the atom's leaving by easier ways.", "at_100_C": {"r²SCAN+rVV10": -20.6, "HSE06+rVV10": -21.0, "rev-vdW-DF2": -18.9, "RPBE": -19.5, "spread_in_decades": 2.2}, "at_400_C": {"r²SCAN+rVV10": -5.6, "HSE06+rVV10": -5.9, "rev-vdW-DF2": -4.7, "RPBE": -5.0, "spread_in_decades": 1.2}}, "top_of_the_path": {"nearest_neighbours_A": {"S": [2.27, 2.29, 2.29], "Mo": [2.6, 2.61, 2.65]}, "guest_hirshfeld_moment_muB": 0.24, "guest_bader_charge_e": 0.93, "sheet_bonds_opened": ["Mo–S from 2.45 to 2.96 Å"], "largest_move_of_a_sheet_atom_A": 0.51, "cell_moment_muB": {"r²SCAN+rVV10": 2.0, "HSE06+rVV10": 0.0, "rev-vdW-DF2": 2.0, "RPBE": 2.0}, "highest_filled_and_lowest_empty_level_from_the_upper_vacuum_eV": {"r²SCAN+rVV10": [-5.37, -5.13], "HSE06+rVV10": [-5.58, -5.0]}, "energy_of_bending_the_sheet_alone_eV": 2.26}, "structures": {"about": "Cartesian positions in Å, from r²SCAN+rVV10, of the guest and of 24 of the sheet's atoms about its way.", "cell": [[15.132, 8.737, 0.0], [-15.132, 8.737, 0.0], [0.0, 0.0, 17.0]], "empty": ["Mo 5.04 -0.97 0.00", "Mo 3.36 1.94 0.00", "S 5.04 0.97 1.50", "S 5.04 0.97 -1.50", "Mo 0.00 1.94 0.00", "S 1.68 0.97 1.50", "S 1.68 0.97 -1.50", "S 0.00 3.88 1.50", "S 0.00 3.88 -1.50", "Mo 1.68 4.85 0.00", "S 3.36 3.88 1.50", "S 3.36 3.88 -1.50", "Mo 0.00 -3.88 0.00", "Mo -1.68 -0.97 0.00", "S 0.00 -1.94 1.50", "S 0.00 -1.94 -1.50", "Mo 1.68 -0.97 0.00", "S 3.36 -1.94 1.50", "S 3.36 -1.94 -1.50", "S -3.36 -1.94 1.50", "S -3.36 -1.94 -1.50", "Mo -3.36 1.94 0.00", "S -1.68 0.97 1.50", "S -1.68 0.97 -1.50"], "top_of_the_path": ["W 0.04 0.03 1.66", "Mo 5.11 -1.00 -0.01", "Mo 3.46 1.98 0.06", "S 5.17 0.96 1.49", "S 5.06 0.96 -1.50", "Mo -0.09 2.17 0.17", "S 2.08 1.02 1.81", "S 1.66 0.97 -1.21", "S -0.03 4.09 1.55", "S 0.00 3.95 -1.51", "Mo 1.67 4.91 -0.01", "S 3.40 3.96 1.49", "S 3.36 3.87 -1.49", "Mo 0.00 -3.97 0.04", "Mo -1.88 -1.07 0.19", "S -0.02 -2.26 1.77", "S 0.01 -1.92 -1.25", "Mo 1.90 -1.09 0.23", "S 3.58 -2.07 1.58", "S 3.42 -1.97 -1.48", "S -3.55 -2.04 1.57", "S -3.41 -1.96 -1.49", "Mo -3.46 1.99 0.03", "S -1.95 1.15 1.74", "S -1.72 0.97 -1.30"]}, "run_times": ["relaxation with r²SCAN+rVV10 in our DFT code (3 atoms): 6 s on 8 vCPUs (AMD EPYC).", "starting structures, relaxed by the learned potential PET-MAD-S 1.6 (81 atoms): 42 s on 4 vCPUs (AMD EPYC).", "r²SCAN+rVV10 relaxations in our DFT code, with searches for lower electronic states, 14 runs (81 to 82 atoms): 99 to 1,513 s each on 16 vCPUs (AMD EPYC, Intel Xeon).", "a search for resting places and paths, by the learned potential PET-MAD-S 1.6 (82 atoms): 1,402 s on 8 vCPUs (AMD EPYC).", "r²SCAN+rVV10 climbing elastic band in our DFT code, with a search for lower electronic states at its top, 3 runs (82 atoms): 1,443 to 3,905 s each on 16 vCPUs (AMD EPYC).", "single points in our DFT code, with searches for lower electronic states, by r²SCAN+rVV10, rev-vdW-DF2, RPBE, 4 runs (1 to 82 atoms): 36 to 3,435 s each on 16 vCPUs (AMD EPYC, Intel Xeon).", "HSE06+rVV10 single point in our DFT code, started from r²SCAN+rVV10's, with searches for lower electronic states, 2 runs (82 atoms): 2,817 to 4,120 s each on 16 vCPUs (Intel Xeon 6975P-C).", "single points in our DFT code, with searches for lower electronic states, by r²SCAN+rVV10 (81 atoms): 1,081 s on 16 vCPUs (Intel Xeon).", "HSE06+rVV10 single point in our DFT code, started from r²SCAN+rVV10's, with searches for lower electronic states, 2 runs (1 to 81 atoms): 16 to 60 s each on one H200.", "r²SCAN+rVV10 relaxation of the solid metal in our DFT code (1 atoms): 9 s on 8 vCPUs (AMD EPYC)."]}